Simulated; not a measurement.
{"formula": "V3AlC2", "space_group": "P6_3/mmc", "property": "Raman spectrum", "method": {"name": "harmonic modes at Γ, from force constants by perturbation theory in r²SCAN", "program": "The DFT code, with our own scripts for the modes and their symmetries", "known_error": "In our tests on 8 metals, half of 23 measured Raman lines were met within 2.1%, but three were 13 to 15% off."}, "notes": ["Only a few kinds of bond are examined in naming a mode's motion, so it may also stretch others.", "The lines' areas aren't calculated.", "The k-points can move a metal's low modes far: in our tests a denser mesh raised one by half in one metal, and made a large imaginary one real in another."], "caution": "Some of these results are doubtful; see the notes after them.", "values": {"lines_allowed_by_symmetry": 7, "strongest_line_cm-1": null, "strongest_line_percent_of_area": null, "strongest_line_efficiency_1e-9_per_cm_per_sr": null, "total_efficiency_1e-9_per_cm_per_sr": null, "lines": [{"frequency_cm-1": 128, "symmetry": "E2g", "kinetic_energy_and_motion": "Al 49%, V 47%"}, {"frequency_cm-1": 184, "symmetry": "E1g", "kinetic_energy_and_motion": "V 94%"}, {"frequency_cm-1": 209, "symmetry": "E2g", "kinetic_energy_and_motion": "Al 51%, V 47%"}, {"frequency_cm-1": 283, "symmetry": "A1g", "kinetic_energy_and_motion": "V 96%"}, {"frequency_cm-1": 655, "symmetry": "E2g", "kinetic_energy_and_motion": "C 94%; stretches V–C"}, {"frequency_cm-1": 655, "symmetry": "E1g", "kinetic_energy_and_motion": "C 94%; stretches V–C"}, {"frequency_cm-1": 701, "symmetry": "A1g", "kinetic_energy_and_motion": "C 96%; stretches V–C"}], "optical_modes_by_where_symmetry_allows_them": {"Raman": "2A1g + 2E1g + 3E2g", "infrared": "3A2u + 3E1u", "neither Raman nor infrared": "3B1g + 3B2u + 3E2u"}}, "structure": {"cell": {"a": 2.905, "c": 17.859}, "sites": [["V", "2a", 0, 0, 0], ["V", "4f", "1/3", "2/3", 0.129], ["Al", "2b", 0, 0, 0.25], ["C", "4f", "1/3", "2/3", 0.5692]], "relaxed_in": "r²SCAN", "starting_structure": "a calculated one from the Open Quantum Materials Database"}, "ground_state": {"method": "r²SCAN", "program": "dft", "energy_above_hull_meV_per_atom": 4, "magnetic_order": "none"}, "notes_on_the_results": {"notes": ["In r²SCAN the crystal has no gap, so any laser would be in resonance.", "A separate calculation of its harmonic spectrum, by frozen waves, found no imaginary mode at its own wavevectors."]}, "run_times": {"this_property": ["r²SCAN DFPT Γ-point phonons with their ground state (12 atoms, 867 k-points): 11 min on 16 vCPUs (Intel Xeon)."]}}